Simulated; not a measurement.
{"formula": "Li8SbS6", "space_group": "R-3", "property": "Mössbauer parameters", "of": {"nucleus": "121Sb"}, "method": {"name": "r²SCAN", "program": "dft", "known_error": "In our tests its isomer shifts missed 16 measured ones by 0.5 mm/s on average, and its quadrupole couplings missed 83 measured ones of various elements, three of them Sb's, by 10% in the median."}, "notes": ["The parameters are for atoms at rest. Velocities are for the γ ray of 37.13 keV. The coupling is eQVzz, for the ground level's tabulated quadrupole moment Q of −543 mb (Stone, IAEA, INDC(NDS)-0833, 2021).", "The hyperfine field rests on the calculated magnetic order, leaves out its orbital and dipolar parts, and isn't given as a value. At Sb in Pd₂MnSb it was 15% too large (Phys. Rev. C 13, OSTI 7362589).", "The isomer shift is against InSb, from the density at the nucleus by a straight line that is fitted to the measured shifts of 16 sites. In our tests that line put InSb itself at +0.47 mm/s, and not at zero. How well it ranks similar crystals hasn't been tested.", "Spin–orbit coupling is left out, which can move the gradients at and beside Sb. In our tests it moved some heavy elements' by next to nothing, and Bi's in Bi₂Se₃ by over half.", "The gradients are those of the magnetic state, whose order, uneven filling of the orbitals or slight distortion can give a site a gradient or an asymmetry that the structure's symmetry forbids.", "The remaining notes are on the crystal's structure and ground state.", "r²SCAN can choose the wrong magnetic order, or give one to a crystal that really has none."], "caution": "The crystal's structure or ground state is in some doubt; see the notes after the results.", "structure": {"cell": {"a": 6.824, "c": 18.86}, "sites": [["Li", "6c", 0, 0, 0.3412], ["Li", "18f", 0.007, 0.318, 0.2121], ["Sb", "3a", 0, 0, 0], ["S", "18f", 0.0098, 0.3549, 0.7471]], "relaxed_in": "r²SCAN", "starting_structure": "a calculated one from the Materials Project"}, "values": {"sites": {"Sb": {"isomer_shift_mm_per_s": -4.07, "quadrupole_coupling_mm_per_s": 0.03, "Vzz_1e21_V_per_m2": -0.059, "asymmetry": 0.36, "Vzz_axis": "at 51° to its shortest bond (to S)", "contact_hyperfine_field_T": null}}}, "ground_state": {"method": "r²SCAN", "program": "dft", "energy_above_hull_meV_per_atom": 67, "magnetic_order": "antiferromagnetic", "kind_of_order_is_decided_in_this_method": false}, "notes_on_the_results": {"notes": ["At Sb the calculation gives a contact hyperfine field of size 503.5 T.", "By Löwdin's projections, Sb's valence shell holds 1.68 s and 2.32 p electrons, of which the p orbital along the axis of Vzz holds 0.77 electrons, and the two across it 0.77 each on average. These counts move charge from anions to cations, so they compare only between sites with like neighbours, and to about 0.03 electron. In our tests an imbalance of under 0.2 electron followed the gradient poorly. In a few test crystals an s electron was worth about −19 mm/s of shift, and a p electron +1.", "The remaining notes are on the crystal's structure and ground state.", "Learned potentials relaxed some other structures of this formula and put them higher, and DFT didn't calculate them, so one may still be lower.", "The magnetic order is undecided, since the lowest states are too close to rank with confidence.", "In r²SCAN, a gap as narrow as this crystal's is often half the real one, or less."]}, "run_times": {"this_property": ["r²SCAN single point with electric field gradients (30 atoms, 256 k-points, spin-polarised): 2.1 min on 16 vCPUs (Intel Xeon).", "r²SCAN single point (30 atoms, 256 k-points, spin-polarised): 93 s on 16 vCPUs (AMD EPYC).", "Together these used 59 vCPU-minutes."]}}